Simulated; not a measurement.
{"formula": "RbAuO2", "space_group": "Cmcm", "property": "spin–orbit splittings at the band edges", "method": {"name": "r²SCAN with spin–orbit coupling", "program": "dft", "known_error": "In our tests on 11 semiconductors with no atom heavier than tellurium, r²SCAN's split-off energies were typically 5% under the measured ones (in Carrier and Wei, arXiv:cond-mat/0403409), while its gaps are usually too narrow, and its spin splittings have had only one test against measurement (Sakano et al., arXiv:1205.3005)."}, "notes": ["The bands, and so the gap, were made self-consistent with spin–orbit coupling, with no atom moved.", "The crystal has an inversion, which with time reversal keeps every level twofold, so no band's spins are split.", "Coordinates of k are in the reciprocal axes of the conventional cell.", "The remaining notes are on the crystal's structure and ground state.", "In our tests on compounds of Rh, Ir, Pd, Pt or Au with oxygen or a halogen, the gap in r²SCAN was typically 30 to 50% narrower than HSE06's, which may itself be too wide."], "values": {"r²SCAN_gap_without_the_coupling_eV": 1.95, "r²SCAN_gap_with_the_coupling_eV": 1.98, "valence_top_at": "near k = (0.39, 0, 0)", "conduction_bottom_at": "near k = (0, 1, 0.45)", "valence_spin_splitting_meV": 0, "valence_spin_splitting_coefficient_α_eV_Å": 0, "conduction_spin_splitting_meV": 0, "conduction_spin_splitting_coefficient_α_eV_Å": 0}, "structure": {"cell": {"a": 4.674, "b": 12.279, "c": 6.034}, "sites": [["Rb", "4c", 0, 0.2, 0.25], ["Au", "4c", 0, 0.4975, 0.25], ["O", "8f", 0, 0.3921, -0.0048]], "relaxed_in": "r²SCAN", "starting_structure": "a measured one from the Crystallography Open Database"}, "ground_state": {"method": "r²SCAN", "program": "dft", "energy_above_hull_meV_per_atom": 0, "magnetic_order": "none"}, "notes_on_the_results": {"notes": ["Without the coupling, neither edge is a threefold level that lies clear of the other bands, so no split-off energy is given."]}, "run_times": {"this_property": ["r²SCAN+SOC single point with band energies (8 atoms, 48 k-points, with a search for the band edges over many further k-points): 10 s on 16 vCPUs (AMD EPYC)."]}}